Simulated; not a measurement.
{"formula": "C12H11N3O2", "space_group": "P-1", "property": "spin–orbit splittings at the band edges", "method": {"name": "r²SCAN with spin–orbit coupling", "program": "dft", "known_error": "In our tests on 11 semiconductors with no atom heavier than tellurium, r²SCAN's split-off energies were typically 5% under the measured ones (in Carrier and Wei, arXiv:cond-mat/0403409), while its gaps are usually too narrow, and its spin splittings have had only one test against measurement (Sakano et al., arXiv:1205.3005)."}, "notes": ["The bands, and so the gap, were made self-consistent with spin–orbit coupling, with no atom moved.", "The crystal has an inversion, which with time reversal keeps every level twofold, so no band's spins are split.", "Coordinates of k are in the reciprocal axes of the conventional cell.", "The remaining notes are on the crystal's structure and ground state.", "In a crystal of molecules, the gap in r²SCAN+rVV10 was typically 35 to 45% narrower than by G₀W₀ in our tests."], "values": {"r²SCAN_gap_without_the_coupling_eV": 2.86, "r²SCAN_gap_with_the_coupling_eV": 2.86, "valence_top_at": "near k = (0.17, 0.42, 0.5)", "conduction_bottom_at": "zone-boundary point k = (0.5, 0.5, 0)", "valence_spin_splitting_meV": 0, "valence_spin_splitting_coefficient_α_eV_Å": 0, "conduction_spin_splitting_meV": 0, "conduction_spin_splitting_coefficient_α_eV_Å": 0}, "structure": {"cell": {"a": 6.617, "b": 7.08, "c": 11.157, "alpha": 85.76, "beta": 83.11, "gamma": 88.63}, "sites": [["C", "2i", 0.0574, 0.435, 0.3296], ["C", "2i", 0.0639, 0.4584, 0.204], ["C", "2i", 0.1658, 0.9142, 0.0855], ["C", "2i", 0.2064, 0.885, 0.3692], ["C", "2i", 0.2249, 0.3641, 0.3824], ["C", "2i", 0.2412, 0.4118, 0.1314], ["C", "2i", 0.3383, 0.8569, 0.1523], ["C", "2i", 0.3664, 0.8405, 0.2731], ["C", "2i", 0.4039, 0.3157, 0.31], ["C", "2i", 0.4098, 0.3409, 0.1841], ["C", "2i", 0.4185, 0.7648, 0.639], ["C", "2i", 0.4252, 0.2148, 0.7284], ["H", "2i", 0.0683, 0.4851, 0.8361], ["H", "2i", 0.0259, 0.847, 0.1273], ["H", "2i", 0.081, 0.5299, 0.6137], ["H", "2i", 0.1414, 0.0672, 0.0875], ["H", "2i", 0.1285, 0.9157, 0.5496], ["H", "2i", 0.1989, 0.8806, -0.0086], ["H", "2i", 0.2181, 0.3409, 0.4798], ["H", "2i", 0.2484, 0.4284, 0.0335], ["H", "2i", 0.2902, 0.8106, 0.7021], ["H", "2i", 0.3379, 0.2405, 0.6532], ["H", "2i", 0.4528, 0.6971, 0.8727], ["O", "2i", 0.0377, 0.9474, 0.345], ["O", "2i", 0.4876, 0.1856, 0.9142], ["N", "2i", 0.2398, 0.862, 0.4874], ["N", "2i", 0.3358, 0.2313, 0.8379], ["N", "2i", 0.4124, 0.7832, 0.5239]], "relaxed_in": "r²SCAN+rVV10", "starting_structure": "a measured one from the Crystallography Open Database"}, "ground_state": {"method": "r²SCAN+rVV10", "program": "dft", "energy_above_hull_meV_per_atom": 289, "magnetic_order": "none"}, "notes_on_the_results": {"notes": ["Without the coupling, neither edge is a threefold level that lies clear of the other bands, so no split-off energy is given.", "The remaining notes are on the crystal's structure and ground state.", "Its volume ends 8% smaller than in the measured structure from which it began. The calculation leaves out thermal and zero-point expansion."]}, "run_times": {"this_property": ["r²SCAN single point, 2 runs (56 atoms): 10 s (24 k-points) and 44 s (90 k-points) on 16 vCPUs (Intel Xeon).", "r²SCAN single point with band energies, 2 runs (56 atoms, 24 k-points): 24 s (bands at 46 k-points) and 57 s (bands at 105 k-points) on 16 vCPUs (Intel Xeon).", "r²SCAN+SOC single point with band energies (56 atoms, 24 k-points, with a search for the band edges over many further k-points): 82 s on 16 vCPUs (Intel Xeon).", "Together these used 58 vCPU-minutes."]}}